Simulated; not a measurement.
{"material": "amorphous SiO₂/largely crystalline HfO₂ with an oxide layer of 50% Mg and 50% W, at 3.6×10¹⁴ cations/cm²", "family": "thinner and thicker dipole layers between amorphous silica and largely crystalline hafnia", "design": {"dopant": "Mg", "codopant": "W", "share": 50, "cations": 4}, "added_cations_1e14_per_cm2": {"Mg": 1.81, "W": 1.81}, "method": "Learned potentials made this structure. NEP89 quenched the two films, and PET-MAD relaxed them, and then, with every mass set to 25 u, melted the middle of the stack at 5000 K, held it at 3200 K for 4.5 ps, cooled it to 1400 K in 9 ps and then to 100 K, and relaxed it. r²SCAN at 500 eV (PAW, Γ point, dipole correction) then relaxed it for up to 12 steps, towards 0.12 eV/Å. Atoms tagged 0 stayed where the potentials put them, and those tagged 2 moved as one body. The undoped stacks' and crystalline oxides' values were calculated beforehand in the DFT code, with the same PAW files. A threshold shift is the vacuum step of a blank, which is the same stack with a layer of HfO₂, less this stack's. The blank's layer has as many cations as this one. What HSE06 adds to the blank is taken from a blank with eight. No cell was tested for whether bonds still join the silica to the hafnia.", "check_against_measurements": "At this dose the method failed its check. With La, Al and Y, mean shifts from the blank were 0.165 V off, where predicting no shift gives 0.166, though the three came out in the measured order. From the stack with no layer, which wasn't the check's zero, they were 0.05 V off. The measured values were interpolated or scaled from other doses, and the other elements and quantities are unchecked at this one. Measured with Mg alone, in other stacks: −0.2 V (Ritzenthaler et al., ICICDT 2015) and −0.5 V (Sato et al., VLSI Symposium 2008), both at unknown doses. No measured shift was compared for W.", "limits": "There is no silicon channel, gate metal or fixed charge, and the layer was put at the interface by hand. The potentials have no explicit long-range electrostatics. PET-MAD's energies favour large dipoles more than r²SCAN's do, so it probably exaggerates differences between layers. The slab's free faces can set its gap. The melt's height is fixed by an assumed volume for each oxide, which the added thickness mostly repeats.", "note": "This is one small glass. Its step scatters from glass to glass by 0.6 to 1.2 V, depending on the layer, so only the mean of many is a prediction. A state's shares are as the DFT code divides it among the atoms, and another division would give other shares.", "zero_of_the_shifts": "The blank only adds HfO₂ to HfO₂, which should shift nothing, yet its vacuum step lies 0.21 ± 0.05 V from that of the stack with no layer, for an unknown cause. So the zero of these shifts is unsure by about that much, and those from the blank were mostly more negative than the measured ones.", "threshold_shift_of_all_cells_V": {"mean": -0.209, "standard_error": 0.069, "cells": 128, "mean_from_the_stack_with_no_layer": 0.004}, "r2SCAN": {"vacuum_step_hafnia_less_silica_eV": -1.269, "slab_gap_eV": 3.155, "highest_filled_state_shares": {"O": 0.95, "Si": 0.04, "Hf": 0.0, "W": 0.0, "Mg": 0.01}, "lowest_empty_state_shares": {"O": 0.39, "Si": 0.01, "Hf": 0.06, "W": 0.54, "Mg": 0.0}, "threshold_shift_V": -0.045, "largest_force_left_eV_per_angstrom": 0.347, "dopants": {"Mg": {"effective_coordination_number": 4.8, "oxygen_bond_angstrom": 2.066, "share_of_its_oxygens_on_Si": 0.4, "share_of_its_oxygens_on_Hf": 0.7}, "W": {"effective_coordination_number": 4.25, "oxygen_bond_angstrom": 1.801, "share_of_its_oxygens_on_Si": 0.33, "share_of_its_oxygens_on_Hf": 0.44}}, "Si_O_Si_bridges": 43, "oxygens_on_one_Si": 10, "O_O_bonds": 0}, "structure_from_the_learned_potentials": {"cell_angstrom": [10.5, 10.5, 28.0], "elements": "O Si O Si O O O Si Si Si Si O O O O O O O Si O O O O O O O O Si Si O O O Si Si Si Si O O O O O Si O Si Si O O Si O O O Si Si Si O O Si O O O O O O O O O O Si Si O O Si O O O O Hf O Hf O Hf O O O O O O O Hf O O O O Hf O Hf Hf Hf Hf Hf O O O O O O O O Hf Hf O O O O O O O O Hf Hf O O Hf O Hf O O Hf O Hf O Hf O O Hf O Hf O Hf Hf O Hf O O W O Mg O W O O O O Mg O O", "tags": "111000110111011110001100110111010010110011110001111000000001000001000001122112111111121221121221221122221211112111222112122222222112112122121122111111111111", "positions_angstrom": [[4.423, 5.074, 9.594], [2.249, 1.281, 12.368], [6.209, 3.013, 9.514], [8.991, 2.382, 6.438], [5.299, 9.043, 7.337], [9.316, 6.219, 5.352], [0.733, 1.51, 12.891], [7.653, 0.581, 11.928], [4.609, 7.704, 7.92], [1.956, 5.421, 11.097], [5.857, 4.48, 10.205], [2.158, 9.466, 9.962], [9.418, 9.768, 7.699], [8.783, 1.04, 12.999], [4.541, 4.367, 14.533], [8.733, 4.711, 12.54], [1.998, 4.315, 9.91], [3.86, 3.095, 8.225], [1.38, 1.75, 6.797], [6.755, 5.609, 5.344], [3.046, 2.599, 12.9], [4.377, 7.88, 9.5], [10.026, 8.776, 5.351], [5.055, 3.831, 6.086], [6.989, 5.521, 9.703], [7.868, 1.416, 10.535], [8.08, 2.36, 7.792], [3.055, 8.172, 10.423], [9.594, 5.692, 11.551], [7.951, 9.519, 11.508], [10.437, 7.407, 7.55], [6.272, 0.73, 12.776], [5.292, 5.45, 6.018], [2.692, 6.386, 6.369], [2.48, 0.523, 9.434], [8.342, 5.941, 8.978], [2.066, 6.87, 10.376], [9.537, 5.459, 9.951], [0.071, 2.704, 6.71], [8.96, 0.892, 5.733], [0.598, 5.33, 11.952], [10.203, 0.37, 13.386], [5.763, 4.686, 11.769], [9.371, 8.742, 11.488], [9.948, 10.167, 6.201], [8.339, 5.241, 7.537], [8.464, 3.611, 5.519], [7.209, 1.787, 9.083], [10.368, 9.48, 12.523], [9.126, 7.193, 11.924], [2.668, 10.366, 12.941], [4.161, 2.634, 6.703], [5.199, 0.071, 7.852], [8.218, 5.172, 5.918], [0.951, 0.298, 6.199], [2.693, 2.35, 6.031], [10.4, 7.28, 5.919], [2.547, 5.174, 7.462], [3.906, 0.121, 8.83], [10.101, 8.75, 10.032], [8.208, 7.57, 8.818], [5.4, 6.366, 7.385], [3.919, 6.022, 5.335], [6.625, 0.3, 8.56], [1.715, 1.569, 8.36], [2.417, 1.403, 10.768], [4.995, 1.237, 6.726], [9.597, 8.398, 8.549], [3.162, 4.442, 8.79], [3.12, 7.67, 7.263], [1.366, 6.71, 5.517], [6.103, 0.371, 14.418], [0.594, 4.782, 17.064], [1.915, 9.805, 22.661], [1.916, 6.308, 22.665], [9.824, 6.054, 14.945], [9.47, 4.786, 18.543], [1.913, 2.805, 22.662], [8.641, 9.774, 16.045], [0.32, 6.255, 19.112], [3.491, 8.804, 13.85], [1.599, 7.987, 17.818], [10.296, 10.457, 14.955], [5.602, 6.221, 19.061], [6.105, 1.572, 15.467], [4.32, 4.558, 20.652], [8.352, 6.462, 18.345], [9.57, 4.563, 20.65], [3.066, 8.056, 22.237], [3.277, 2.907, 18.146], [0.115, 9.921, 18.89], [9.573, 8.055, 20.652], [2.013, 5.57, 14.619], [3.062, 1.056, 22.234], [6.841, 1.058, 20.848], [1.727, 6.48, 16.448], [0.48, 9.806, 21.132], [5.731, 6.307, 21.136], [6.528, 7.958, 18.437], [9.921, 7.979, 18.494], [9.566, 1.062, 20.649], [1.595, 4.558, 20.847], [9.606, 9.81, 22.6], [9.604, 2.81, 22.601], [7.028, 5.941, 14.636], [9.608, 6.307, 22.607], [3.499, 5.708, 17.003], [2.195, 8.402, 15.376], [9.576, 1.353, 18.503], [4.705, 4.468, 18.412], [6.845, 4.559, 20.846], [2.174, 3.055, 15.312], [0.367, 2.93, 19.006], [5.618, 2.67, 18.964], [4.316, 1.057, 20.651], [7.167, 6.307, 22.664], [4.357, 9.808, 22.609], [3.039, 0.147, 17.51], [1.548, 2.963, 17.223], [8.312, 1.058, 22.233], [5.846, 7.695, 16.681], [4.357, 6.305, 22.605], [8.316, 8.056, 22.236], [1.6, 8.057, 20.846], [3.062, 4.555, 22.236], [7.164, 2.809, 22.663], [6.847, 8.056, 20.847], [5.727, 2.808, 21.135], [7.166, 9.806, 22.662], [1.415, 9.71, 16.801], [8.342, 0.942, 17.006], [5.728, 9.806, 21.136], [10.104, 8.414, 16.502], [5.6, 9.84, 18.946], [0.477, 2.808, 21.132], [4.532, 7.032, 14.144], [8.314, 4.558, 22.235], [1.591, 1.057, 20.845], [4.452, 0.981, 18.574], [0.479, 6.308, 21.136], [0.578, 1.233, 17.099], [5.288, 6.083, 15.724], [4.322, 8.063, 20.654], [4.354, 2.807, 22.604], [8.544, 5.053, 14.366], [5.928, 4.445, 16.881], [7.185, 2.703, 16.636], [3.048, 5.16, 12.272], [2.921, 4.101, 13.998], [7.292, 9.746, 14.689], [8.148, 9.02, 17.994], [8.431, 3.113, 18.25], [8.509, 3.615, 15.364], [4.751, 6.215, 12.358], [4.755, 10.0, 14.606], [3.727, 8.063, 11.905]]}, "structure_after_r2SCAN": {"cell_angstrom": [10.5, 10.5, 28.0], "elements": "O Si O Si O O O Si Si Si Si O O O O O O O Si O O O O O O O O Si Si O O O Si Si Si Si O O O O O Si O Si Si O O Si O O O Si Si Si O O Si O O O O O O O O O O Si Si O O Si O O O O Hf O Hf O Hf O O O O O O O Hf O O O O Hf O Hf Hf Hf Hf Hf O O O O O O O O Hf Hf O O O O O O O O Hf Hf O O Hf O Hf O O Hf O Hf O Hf O O Hf O Hf O Hf Hf O Hf O O W O Mg O W O O O O Mg O O", "tags": "111000110111011110001100110111010010110011110001111000000001000001000001122112111111121221121221221122221211112111222112122222222112112122121122111111111111", "positions_angstrom": [[4.432, 5.085, 9.569], [2.657, 1.404, 12.339], [6.181, 3.004, 9.461], [8.991, 2.382, 6.438], [5.299, 9.043, 7.337], [9.316, 6.219, 5.352], [1.172, 1.707, 12.909], [7.852, 0.795, 12.073], [4.609, 7.704, 7.92], [2.048, 5.474, 11.092], [5.864, 4.464, 10.158], [2.156, 9.514, 9.976], [9.418, 9.768, 7.699], [9.165, 1.374, 12.821], [5.149, 4.482, 14.365], [8.879, 4.938, 12.679], [2.013, 4.346, 9.922], [3.86, 3.095, 8.225], [1.38, 1.75, 6.797], [6.755, 5.609, 5.344], [3.572, 2.688, 12.739], [4.387, 7.892, 9.498], [10.026, 8.776, 5.351], [5.055, 3.831, 6.086], [6.973, 5.517, 9.646], [7.812, 1.468, 10.577], [8.08, 2.36, 7.792], [3.063, 8.223, 10.413], [9.718, 5.849, 11.604], [8.12, 9.695, 11.743], [10.437, 7.407, 7.55], [6.651, 1.048, 13.177], [5.292, 5.45, 6.018], [2.692, 6.386, 6.369], [2.503, 0.557, 9.434], [8.342, 5.941, 8.978], [2.084, 6.921, 10.357], [9.523, 5.559, 10.023], [0.071, 2.704, 6.71], [8.96, 0.892, 5.733], [0.71, 5.401, 11.969], [10.532, 0.617, 13.238], [5.817, 4.691, 11.716], [9.538, 8.925, 11.518], [9.948, 10.167, 6.201], [8.339, 5.241, 7.537], [8.464, 3.611, 5.519], [7.204, 1.785, 9.086], [10.66, 9.745, 12.336], [9.381, 7.38, 12.011], [3.114, 10.501, 12.918], [4.161, 2.634, 6.703], [5.199, 0.071, 7.852], [8.218, 5.172, 5.918], [0.951, 0.298, 6.199], [2.693, 2.35, 6.031], [10.4, 7.28, 5.919], [2.547, 5.174, 7.462], [3.906, 0.121, 8.83], [10.097, 8.833, 10.002], [8.208, 7.57, 8.818], [5.4, 6.366, 7.385], [3.919, 6.022, 5.335], [6.625, 0.3, 8.56], [1.715, 1.569, 8.36], [2.61, 1.472, 10.73], [4.995, 1.237, 6.726], [9.597, 8.398, 8.549], [3.162, 4.442, 8.79], [3.12, 7.67, 7.263], [1.366, 6.71, 5.517], [6.418, 0.458, 14.752], [1.34, 4.672, 16.92], [2.714, 9.898, 22.491], [2.714, 6.401, 22.496], [10.502, 6.062, 14.992], [10.28, 4.79, 18.38], [2.712, 2.898, 22.492], [9.204, 9.86, 16.009], [1.119, 6.305, 18.895], [3.903, 8.886, 13.801], [2.318, 8.062, 17.786], [10.56, 10.636, 14.758], [6.36, 6.31, 18.91], [6.315, 1.435, 16.112], [5.119, 4.651, 20.482], [9.185, 6.386, 18.065], [10.368, 4.656, 20.481], [3.864, 8.149, 22.067], [4.029, 2.993, 18.028], [0.818, 9.979, 18.738], [10.372, 8.148, 20.482], [2.676, 5.624, 14.638], [3.861, 1.149, 22.064], [7.639, 1.151, 20.678], [2.306, 6.496, 16.473], [1.278, 9.899, 20.962], [6.529, 6.4, 20.966], [6.949, 8.138, 18.273], [10.528, 7.986, 18.356], [10.365, 1.155, 20.479], [2.394, 4.651, 20.677], [10.405, 9.903, 22.43], [10.403, 2.903, 22.432], [7.723, 6.32, 14.902], [10.406, 6.4, 22.438], [4.118, 5.81, 16.968], [2.721, 8.418, 15.322], [10.29, 1.404, 18.391], [5.363, 4.6, 18.286], [7.643, 4.652, 20.676], [2.89, 3.066, 15.18], [1.16, 2.928, 18.855], [6.429, 2.826, 18.745], [5.115, 1.15, 20.482], [7.966, 6.4, 22.495], [5.156, 9.901, 22.44], [3.669, 0.355, 17.427], [2.309, 2.876, 17.092], [9.11, 1.151, 22.064], [6.122, 7.878, 16.588], [5.156, 6.398, 22.435], [9.115, 8.15, 22.066], [2.398, 8.15, 20.676], [3.861, 4.648, 22.066], [7.962, 2.902, 22.493], [7.646, 8.149, 20.678], [6.525, 2.902, 20.966], [7.964, 9.899, 22.492], [2.103, 9.757, 16.832], [8.898, 0.974, 17.04], [6.526, 9.899, 20.967], [10.773, 8.582, 16.427], [6.286, 9.982, 18.784], [1.276, 2.901, 20.963], [5.104, 7.186, 13.927], [9.113, 4.651, 22.065], [2.39, 1.15, 20.675], [5.299, 1.155, 18.161], [1.278, 6.401, 20.966], [1.175, 1.243, 16.883], [5.78, 6.234, 15.58], [5.12, 8.156, 20.485], [5.152, 2.9, 22.434], [9.065, 5.228, 14.515], [6.511, 4.609, 16.709], [7.715, 2.835, 16.877], [3.222, 5.255, 12.189], [3.509, 4.181, 13.878], [7.647, 9.892, 14.879], [8.715, 8.938, 17.876], [9.173, 3.149, 18.259], [8.912, 3.74, 15.438], [4.934, 6.367, 12.132], [5.067, 10.104, 14.723], [3.78, 8.115, 11.866]]}, "run_times": ["melt and quench of 2 cells with the learned potential PET-MAD, 64 runs (156 atoms): 2,168 to 6,032 s each on 4 vCPUs (AMD EPYC, Intel Xeon).", "r²SCAN relaxation, 128 runs (156 atoms): 76 to 901 s each on 16 vCPUs (AMD EPYC, Intel Xeon).", "HSE06 single point, 4 runs (156 atoms): 387 to 695 s each on 16 vCPUs (AMD EPYC)."]}